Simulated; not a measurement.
{"formula": "Co2SbTe2", "space_group": "P6_3/mmc", "property": "relaxed structure and formation energy", "method": {"name": "r²SCAN+rVV10", "program": "dft", "known_error": "On layered crystals in our tests, it missed measured formation enthalpies by 0.08 eV per atom and volumes by 1.9% on average. Its competing phases and elements may have used any of our builds. Put on one zero, their energies agreed within 0.13 meV per atom in nine of ten, but about one magnetic run in fifty ended in another state."}, "notes": ["A learned potential took the relaxation's first steps, and DFT finished it. No distortion of lower symmetry was looked for, except any that an order of spins or orbitals brings, so the crystal may be unstable against one.", "The values with spin–orbit coupling rest on a further run, with no atom moved. All the others leave it out.", "The hull is built from a list of measured and predicted phases of these elements, in the same method. Most of those were relaxed by a learned potential and then loosely by DFT, which in a few left the potential's cell as it was.", "In our tests the cohesive energies of 22 transition metals missed by 0.4 eV per atom on average, and a compound carries its elements' errors in proportion.", "The states at the Fermi level are averaged over about 0.1 eV.", "Our list of phases has no other structure of this formula, so none was compared.", "r²SCAN puts the magnetic metals Cr, Fe and Co too low in energy beside many of their compounds, so this crystal's energy above the hull may be too high."], "structure": {"cell": {"a": 3.796, "c": 16.189}, "sites": [["Co", "4e", 0, 0, 0.1695], ["Sb", "2c", "1/3", "2/3", 0.25], ["Te", "4f", "1/3", "2/3", 0.5897]], "relaxed_in": "r²SCAN+rVV10", "before_relaxation": {"source": "a calculated one, made by putting other elements into a structure from the Materials Project or the Crystallography Open Database and relaxing it with the learned potential PET-OMat", "space_group": "P6_3/mmc", "cell": {"a": 3.82, "c": 16.662}, "sites": [["Co", "4e", 0, 0, 0.1701], ["Sb", "2c", "1/3", "2/3", 0.25], ["Te", "4f", "1/3", "2/3", 0.5929]]}}, "values": {"formation_energy_eV_per_atom": -0.111, "energy_above_hull_meV_per_atom": 69, "cohesive_energy_eV_per_atom": 3.67, "band_gap_eV": 0.0, "states_at_fermi_level_per_eV_per_atom": 0.5, "unenhanced_sommerfeld_coefficient_mJ_per_K2_per_mol_of_atoms": 1.18, "density_g_per_cm3": 8.13, "volume_Å3_per_atom": 20.2, "magnetic_order": "none", "formation_energy_with_spin_orbit_eV_per_atom": -0.108, "band_gap_with_spin_orbit_eV": 0.0, "states_at_fermi_level_with_spin_orbit_per_eV_per_atom": 0.51, "dimensions_of_bonding": 2, "is_polar": false, "nearest_neighbours_Å": {"Co–Te": 2.54, "Co–Sb": 2.55}, "neighbours": {"Co": "3 Te at 2.54 Å, 3 Sb at 2.55 Å and 1 Co at 2.61 Å", "Sb": "6 Co at 2.55 Å", "Te": "3 Co at 2.54 Å"}, "shortest_distances_of_other_pairs_Å": {"Sb–Sb": 3.8}, "lowest_mixture_of_other_formulas": [{"formula": "CoSbTe", "space_group": "Pmn2_1", "share_of_atoms": 0.6, "formation_energy_eV_per_atom": -0.205, "structure_is_by_analogy": true}, {"formula": "CoTe2", "space_group": "Pnnm", "share_of_atoms": 0.3, "formation_energy_eV_per_atom": -0.192, "structure_is_from": "the Materials Project"}, {"formula": "Co", "share_of_atoms": 0.1}], "energy_above_that_mixture_meV_per_atom": 69}, "notes_on_the_results": {"notes": ["Through its 3 Te, Co shares corners with 6 Co (Co–Te–Co 96°). That count leaves out Sb.", "The strongest bonds, judged by their lengths, form layers, and the shortest contact between those is Te–Te at 3.64 Å.", "The formation energy is relative to ferromagnetic fcc Co (lower in r²SCAN+rVV10 than its usual form), rhombohedral Sb and trigonal Te.", "The relaxed crystal is itself among the listed phases, one built by analogy with a form of Ni₂SbTe₂.", "No lower state came from starting with parallel or opposed spins. The first, coarse run had moments, which died in the relaxation."]}, "run_times": {"relaxation_and_ground_state": ["r²SCAN+rVV10 single point, 13 runs: from 9 s (10 atoms, 243 k-points, light settings) to 75 s (10 atoms, 243 k-points, spin-polarised, light settings) on 4 vCPUs, summing to 6.1 min.", "r²SCAN+rVV10 single point, 2 runs (20 atoms, 150 k-points, spin-polarised, light settings): 16 to 23 s each on 16 vCPUs (AMD EPYC).", "r²SCAN+rVV10 single point (20 atoms, 150 k-points, spin-polarised, light settings): 4 s on one H100 GPU.", "r²SCAN+rVV10 relaxation, 2 runs (spin-polarised): 5 s (10 atoms, 300 k-points, 8 steps) and 7 s (20 atoms, 100 k-points, 10 steps) on one H100 GPU.", "r²SCAN+rVV10 relaxation (10 atoms, 300 k-points, spin-polarised, 8 steps): 71 s on 4 vCPUs (Intel Xeon Platinum 8488C).", "r²SCAN+rVV10 relaxation, 4 runs: from 7 s (10 atoms, 507 k-points, 5 steps) to 50 s (20 atoms, 100 k-points, spin-polarised, 10 steps) on 16 vCPUs, summing to 1.9 min.", "r²SCAN+rVV10 single point (10 atoms, 243 k-points, spin-polarised, light settings): 2.7 min on 4 vCPUs (Intel Xeon).", "r²SCAN+rVV10 single point with band energies (10 atoms, 363 k-points, bands at 114 k-points): 47 s on 4 vCPUs (Intel Xeon Platinum 8259CL).", "r²SCAN+rVV10 single point with density of states (10 atoms, 128 k-points, 1,024-point k-mesh for the density of states): 20 s on 4 vCPUs (Intel Xeon 6975P-C).", "r²SCAN+rVV10+SOC single point with density of states (10 atoms, 128 k-points, 1,024-point k-mesh for the density of states): 45 s on 4 vCPUs (AMD EPYC 9R45).", "Together these used 88 vCPU-minutes and 16 s of an H100."]}}